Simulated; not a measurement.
{"material": "amorphous Si₃₁Te₆₉", "family": "selector and phase-change alloys", "design": {"base": "Te", "second": "Si", "second_percent": 31, "third": null, "third_percent": 0, "fourth": null, "fourth_percent": 0}, "nominal_atomic_percent": {"Si": 31.0, "Te": 69.0}, "method": "One cell of this glass, which learned potentials quenched from the melt and DFT then relaxed. One cell's values scatter about the glass's. The melts were cooled under a load, which was chosen to bring six trial glasses near their measured densities. So fast a quench leaves more disorder than a real glass has, and the composition may really crystallise or unmix. VASP then calculated the cells in r²SCAN+rVV10 at one k-point, without spin. A cell counts as relaxed if no force is over 0.15 eV/Å. A learned potential proposes how the ions follow a strain or a field, and directions in which it slides are pinned. That can leave one cell's modulus a fifth too high. The moduli are Voigt's averages, an upper bound. Neighbours are counted within 0.4 Å of the sum of their covalent radii but not across four-membered rings, and their means are over the atoms. The mean bond length averages each kind of bond's median. The formation energy is from the elements' crystals and molecules, whose runs had their own cutoff and k-meshes, with no correction. The electrons' responses are plain r²SCAN's. The spectrum is of independent electrons on a finer mesh, with the empty bands raised by HSE06's shift. Tauc's line is fitted where α is 100,000 to 400,000 per cm. The index is at 1550 nm, from that spectrum alone. The index leaves out the defects' absorption, below the Tauc gap or under 0.25 eV in r²SCAN. A nearly gapless cell's index can be a fifth from the others'.", "check_against_measurements": {"summary": "Against measurements on chalcogenide films and glasses, this method's mean error, and its root-mean-square error in a change, were: density 3% low and 4% (32 cases, and 1 with no value); Young's modulus 14% low and 20% (32 cases); index 7% high and 11% (18 cases); dielectric constant κ 4% high and 24% (8 cases, and 2 with no value); Tauc gap 22% low and 29% (27 cases). Over amorphous materials of all sorts, they were 1% high and 2% for 50 bond lengths, and 1% high and 13% for 53 coordination numbers. Between like materials the Tauc gap did no better than predicting no change. There were too few cases to judge dielectric constant κ. No formation energy or thermal conductivity was compared.", "properties": {"density": {"bar": "met", "least_change_taken_as_resolved": "10%"}, "Young's modulus": {"bar": "missed, with an error in a change of 20%, against a bar of 13% and 44% for predicting no change", "least_change_taken_as_resolved": "22%"}, "refractive index": {"bar": "missed, with an error in a change of 11%, against a bar of 3.5% and 22% for predicting no change", "least_change_taken_as_resolved": "13%"}, "mean bond length": {"bar": "missed, with an error in a change of 2.7% among films, against a bar of 2% and 22% for predicting no change", "least_change_taken_as_resolved": "4%"}, "mean coordination number": {"bar": "missed, with an error in a change of 13% (15% among films), against a bar of 10% and 69% for predicting no change", "least_change_taken_as_resolved": "17%"}}, "failed": {"Tauc gap, between like materials": "an error in a change of 29%, against a bar of 9% and 24% for predicting no change"}}, "atoms_in_the_cell": {"Si": 31, "Te": 69}, "density_g_per_cm3": 4.524, "youngs_modulus_gpa": 16.852, "mean_coordination": 2.66, "mean_bond_length_angstrom": 2.556, "formation_energy_ev_per_atom": 0.028, "refractive_index": 3.068, "tauc_gap_ev": 1.05, "bulk_modulus_gpa": 13.793, "shear_modulus_gpa": 6.5, "hse06_gap_between_levels_at_gamma_ev": 0.804, "failures": ["It gave no response to a field. Its ε∞ was very uneven or far too large, as a level in the gap can make it, and is left out."], "structure_from_the_learned_potential": {"cubic_cell_side_angstrom": 15.21, "positions_angstrom": {"Si": [[2.454, 8.282, 8.896], [9.982, 9.4, 4.567], [11.769, 0.64, 2.854], [13.356, 3.902, 2.284], [1.776, 12.192, 7.848], [2.982, 0.955, 6.555], [14.041, 5.231, 5.366], [2.993, 0.483, 13.224], [8.891, 5.265, 8.856], [7.516, 9.977, 11.201], [11.452, 6.04, 14.793], [8.115, 7.112, 5.365], [4.41, 11.438, 2.011], [6.287, 14.564, 8.469], [2.792, 4.456, 4.557], [14.076, 13.842, 2.569], [12.187, 2.54, 9.957], [4.191, 9.172, 10.197], [9.607, 13.144, 9.298], [7.994, 0.856, 3.845], [11.785, 13.913, 9.904], [5.221, 2.421, 14.468], [7.652, 14.796, 6.597], [6.824, 9.404, 2.684], [7.094, 1.577, 0.368], [8.146, 4.753, 14.344], [0.644, 3.719, 5.172], [8.629, 6.167, 12.544], [4.47, 11.506, 10.171], [12.493, 5.668, 8.03], [1.895, 7.032, 12.155]], "Te": [[14.981, 10.963, 13.618], [3.903, 8.48, 12.59], [4.032, 2.204, 4.556], [8.112, 9.474, 6.273], [10.55, 7.149, 8.756], [8.889, 2.346, 13.974], [13.857, 10.019, 4.015], [13.082, 0.115, 0.768], [13.782, 4.497, 9.86], [9.803, 2.912, 9.222], [2.885, 1.974, 0.087], [12.294, 1.868, 12.4], [2.812, 5.32, 2.189], [6.187, 14.486, 4.563], [13.18, 11.602, 1.867], [11.423, 14.452, 12.337], [3.828, 6.464, 5.717], [0.434, 8.164, 10.399], [12.195, 8.374, 0.222], [5.478, 10.883, 4.215], [4.474, 13.798, 0.852], [2.334, 9.832, 6.883], [9.368, 5.913, 1.013], [9.8, 10.867, 10.456], [7.249, 14.25, 0.579], [5.675, 12.145, 8.055], [0.459, 3.234, 12.462], [12.926, 0.543, 8.589], [13.385, 11.934, 9.895], [5.572, 9.797, 0.507], [0.901, 2.252, 7.243], [7.969, 14.762, 10.367], [9.185, 10.245, 2.318], [13.082, 14.75, 4.713], [13.809, 6.219, 3.068], [1.115, 0.747, 11.556], [1.258, 9.128, 0.264], [2.244, 7.926, 2.985], [2.2, 12.614, 10.319], [11.125, 5.858, 12.28], [2.943, 5.857, 8.304], [1.889, 11.423, 2.405], [9.389, 12.966, 6.782], [5.212, 1.23, 12.258], [7.165, 2.834, 2.543], [14.199, 7.182, 6.935], [2.478, 13.702, 5.872], [13.161, 4.16, 15.003], [8.875, 1.713, 6.022], [0.082, 2.418, 3.019], [8.133, 8.567, 13.272], [5.634, 4.913, 14.612], [7.302, 5.233, 6.848], [12.035, 3.937, 6.245], [7.177, 5.238, 10.745], [1.348, 14.219, 2.33], [4.476, 1.136, 8.648], [0.628, 6.714, 14.271], [13.078, 9.179, 12.931], [6.573, 6.966, 3.332], [2.748, 13.243, 13.742], [5.949, 11.733, 12.204], [14.522, 12.598, 7.45], [2.69, 4.704, 11.521], [11.066, 3.027, 2.959], [9.639, 14.501, 2.691], [11.835, 10.656, 5.724], [6.48, 8.615, 9.326], [10.485, 6.926, 4.552]]}}, "structure_relaxed_by_dft": {"cubic_cell_side_angstrom": 15.257, "positions_angstrom": {"Si": [[2.443, 8.406, 8.999], [10.051, 9.456, 4.627], [11.83, 0.672, 2.606], [13.467, 3.908, 2.297], [1.84, 12.315, 7.931], [3.028, 1.029, 6.581], [14.126, 5.26, 5.347], [2.996, 0.489, 13.268], [8.972, 5.307, 8.95], [7.548, 10.023, 11.262], [11.505, 5.999, 14.87], [8.201, 7.108, 5.456], [4.381, 11.305, 2.178], [6.292, 14.622, 8.429], [2.843, 4.533, 4.641], [14.07, 13.735, 2.371], [12.181, 2.511, 10.054], [4.188, 9.239, 10.308], [9.604, 13.206, 9.254], [8.098, 0.796, 3.657], [11.782, 13.935, 9.858], [5.228, 2.444, 14.501], [7.63, 14.828, 6.512], [6.939, 9.382, 2.754], [7.09, 1.576, 0.305], [8.17, 4.771, 14.406], [0.688, 3.766, 5.171], [8.698, 6.183, 12.624], [4.522, 11.562, 10.284], [12.609, 5.641, 8.104], [1.827, 7.096, 12.213]], "Te": [[14.907, 11.016, 13.45], [3.891, 8.473, 12.673], [4.093, 2.256, 4.591], [8.165, 9.495, 6.343], [10.68, 7.153, 8.866], [8.896, 2.357, 13.969], [13.841, 10.083, 3.881], [13.291, 0.155, 0.613], [13.829, 4.43, 9.969], [9.943, 2.964, 8.968], [2.912, 1.927, 0.104], [12.301, 1.754, 12.449], [2.975, 5.515, 2.309], [6.295, 14.474, 4.395], [13.107, 11.542, 1.667], [11.299, 14.437, 12.292], [3.941, 6.452, 5.851], [0.403, 8.292, 10.485], [12.213, 8.342, 0.263], [5.631, 10.859, 4.33], [4.323, 13.775, 1.0], [2.287, 9.949, 6.979], [9.398, 5.903, 1.042], [9.784, 10.946, 10.467], [7.169, 14.281, 0.519], [5.739, 12.152, 8.152], [0.485, 3.268, 12.737], [12.888, 0.557, 8.589], [13.332, 11.916, 9.622], [5.54, 9.664, 0.649], [0.913, 2.285, 7.244], [8.001, 14.88, 10.29], [9.266, 10.287, 2.358], [12.97, 14.653, 4.454], [13.857, 6.248, 3.034], [1.084, 0.848, 11.621], [0.949, 9.36, 0.161], [1.843, 8.012, 2.89], [2.261, 12.695, 10.417], [11.179, 5.821, 12.352], [2.959, 5.985, 8.403], [1.987, 11.147, 3.0], [9.378, 13.002, 6.748], [5.202, 1.26, 12.289], [7.229, 2.816, 2.481], [14.326, 7.141, 6.998], [2.694, 13.778, 5.967], [13.199, 4.066, 15.059], [8.976, 1.621, 5.849], [0.093, 2.415, 3.081], [8.25, 8.616, 13.298], [5.648, 4.936, 14.63], [7.312, 5.317, 7.008], [12.114, 3.976, 6.268], [7.279, 5.198, 10.841], [1.299, 13.956, 2.493], [4.501, 1.173, 8.676], [0.502, 6.854, 14.314], [12.703, 9.431, 13.015], [6.636, 6.966, 3.446], [2.881, 13.271, 13.908], [6.013, 11.789, 12.313], [14.715, 12.901, 7.412], [2.635, 4.759, 11.632], [11.149, 3.036, 2.93], [9.698, 14.574, 2.305], [11.912, 10.759, 5.706], [6.465, 8.634, 9.423], [10.576, 6.978, 4.626]]}}, "run_times": ["melt and quench on a learned NEP in LAMMPS, and an anneal on PET-MAD-S 1.6, 6 runs (100 atoms): 1,077 to 1,405 s each on 4 vCPUs (AMD EPYC).", "r²SCAN+rVV10 relaxation in VASP, 6 runs (100 atoms): 522 to 2,433 s each on 16 vCPUs (AMD EPYC, Intel Xeon).", "r²SCAN response to a field in VASP, 4 runs (100 atoms): 2,387 to 3,857 s each on 16 vCPUs (AMD EPYC).", "r²SCAN+rVV10 force constants in VASP, 4 runs (100 atoms): 604 to 916 s each on 16 vCPUs (AMD EPYC, Intel Xeon).", "r²SCAN+rVV10 elastic constants in VASP, 6 runs (100 atoms): 833 to 2,033 s each on 16 vCPUs (AMD EPYC, Intel Xeon).", "HSE06 levels in VASP, 4 runs (100 atoms): 174 to 282 s each on 16 vCPUs (AMD EPYC, Intel Xeon).", "r²SCAN optical spectrum in VASP, 4 runs (100 atoms): 608 to 841 s each on 16 vCPUs (AMD EPYC)."]}